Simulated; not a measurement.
{"formula": "CuNpI6", "space_group": "C2/m", "property": "magnetic ground state among collinear orders", "method": {"name": "r²SCAN+U+rVV10 (U = 3 eV on Cu)", "program": "dft", "known_error": "It can choose the wrong order, or give one to a crystal that really has none, and on three antiferromagnets of divalent Cu in our tests, r²SCAN with a U made the strongest coupling 1.3 to 1.9 times the measured one."}, "notes": ["The moments are spins alone, and a site's is that within a sphere whose radius is about 0.4 of its atom's shortest bond.", "A label such as I1 counts that element's sites, in the structure's order.", "A partly filled 5f shell has several states in r²SCAN, and a calculation can end in one that is up to 0.1 eV per atom above the lowest, with another gap and another ranking of the magnetic orders.", "The moments on neptunium are the spins alone, without the orbital moment, which opposes the spin and is usually as large or larger. The real moments on neptunium, and their order, may be quite different, or they may vanish.", "r²SCAN puts the filled 5f levels of neptunium too high and the empty ones too low, so the real gap may be much wider than r²SCAN's, as it was by 1.5 to 2 eV in our tests of three dioxides.", "The ground state leaves out spin–orbit coupling, which may narrow its gap."], "caution": "Some of these results are doubtful; see the notes after them.", "values": {"magnetic_order": "ferrimagnetic", "kind_of_order_is_decided_in_this_method": false, "net_moment_μB_per_formula_unit": 2.0, "magnetisation_T": 0.076, "site_moments_μB": {"Cu": -0.29, "Np": 3.14, "I1": -0.09, "I2": -0.13}, "list_of_orders": [{"order": "spins opposed in half of the Np–Np pairs at 7.10 Å and all at 7.40 Å", "energy_meV_per_magnetic_atom": -169}, {"order": "spins opposed in all of the Np–Np pairs at 7.10 Å and none at 7.40 Å", "energy_meV_per_magnetic_atom": -164}, {"order": "spins opposed in half of the Np–Np pairs at 7.10 Å and none at 7.40 Å", "energy_meV_per_magnetic_atom": -44}, {"order": "parallel spins on Np with Cu opposed", "energy_meV_per_magnetic_atom": 0}]}, "structure": {"cell": {"a": 7.386, "b": 12.168, "c": 7.425, "beta": 112.71}, "sites": [["Cu", "2a", 0, 0, 0], ["Np", "2d", 0, 0.5, 0.5], ["I", "4i", 0.2667, 0, 0.7404], ["I", "8j", 0.217, 0.1623, 0.227]], "relaxed_in": "r²SCAN+U+rVV10 (U = 3 eV on Cu)", "starting_structure": "a guess, made by putting other elements into a known structure and scaling its cell"}, "ground_state": {"method": "r²SCAN+U+rVV10", "program": "dft", "energy_above_hull_meV_per_atom": 85}, "notes_on_the_results": {"notes": ["By their coarse meshes of k-points, the list's energies can be several meV off.", "The magnetic order is undecided, since the states that were compared may fill their orbitals differently. The values are for the one that ends lowest. The pairs that I bridges at over 140° are Cu–I–Np at 6.17 Å (179°), all opposed.", "This is the lowest state found from ten collinear starts. The list's distances and energies, per Np, are from rougher runs with fewer k-points, on the structure relaxed from parallel spins. With the two compared states relaxed and with the full k-points, the best other state whose large spins aren't parallel lies 3.0 meV per Np higher. The list leaves out further states, from +98 up.", "The rougher runs and the final ones disagree by far more than their k-points explain, so they probably reached different fillings of the orbitals. So the differences from parallel spins in the list aren't couplings of the spins, and the order is in doubt.", "The electrons with a U may settle in several states, and this is the lowest that a search found in this cell.", "Its bands and formation energy have no values with spin–orbit coupling, since the further runs for that didn't find the crystal's gap again, even without the coupling.", "The sizes of their spin moments in μB with the coupling, and in brackets without it, are: Cu 0.27 (0.28), Np 2.98 (3.12), net 1.97 (2.00) per formula unit."]}}